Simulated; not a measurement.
{"formula": "Li2AgCaF8", "space_group": "C2/m", "property": "band gap", "method": {"name": "HSE06, without phonons or spin–orbit coupling", "program": "dft", "known_error": "We have no test on such magnets, and in our tests on 44 magnetic insulators of 3d metals HSE06 missed the measured gap by 0.7 eV on average."}, "notes": ["Whether the gap is direct is judged in the zone of the magnetic cell, which is twice as large as the crystal's primitive cell and folds its bands.", "The remaining notes are on the crystal's structure and ground state.", "r²SCAN can choose the wrong magnetic order, or give one to a crystal that really has none."], "caution": "The crystal's structure or ground state is in some doubt; see the notes after the results.", "values": {"band_gap_eV": 2.19, "gap_type": "direct", "least_direct_gap_eV": 2.19, "sizes_of_the_largest_moments_within_atomic_spheres_μB": {"Ag": 0.42, "F": 0.15}}, "structure": {"cell": {"a": 6.889, "b": 6.396, "c": 6.853, "beta": 91.42}, "sites": [["Li", "4i", 0.492, 0, 0.2955], ["Ag", "2a", 0, 0, 0], ["Ca", "2c", 0, 0, 0.5], ["F", "4i", 0.2746, 0, 0.0068], ["F", "4i", 0.3163, 0, 0.5016], ["F", "8j", 0.001, 0.2075, 0.2246]], "relaxed_in": "r²SCAN", "starting_structure": "a calculated one from the Alexandria database"}, "ground_state": {"method": "r²SCAN", "program": "dft", "energy_above_hull_meV_per_atom": 68, "band_gap_eV": 0.94, "magnetic_order": "antiferromagnetic", "kind_of_order_is_decided_in_this_method": false}, "notes_on_the_results": {"notes": ["The remaining notes are on the crystal's structure and ground state.", "The crystal's relaxation began in space group P-1 with 12 atoms in the primitive cell, and ended within 0.03 Å of the higher symmetry of space group C2/m.", "The magnetic order is undecided, since the lowest states are too close to rank with confidence.", "The gap depends on the order: in r²SCAN and on the same k-points, another state, with a net moment of 1.0 μB per formula unit, has a gap that is 0.18 eV narrower."]}, "run_times": {"this_property": ["HSE06 single point with band energies (24 atoms, 36 k-points, bands at 9 k-points, spin-polarised): 76 s on 16 vCPUs (Intel Xeon)."]}}